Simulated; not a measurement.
{"formula": "Ti4Nb3Mo4", "space_group": "C2/m", "property": "electric field gradients and quadrupole couplings", "method": {"name": "r²SCAN", "program": "dft", "known_error": "In our tests on 74 crystals, 83 quadrupole couplings of various elements lay typically 10% from the measured ones, and within 25% four times in five, though small ones can be far off."}, "notes": ["The gradients are for atoms at rest. Vzz is the tensor's principal value of largest size. A coupling is the size of eQVzz/h, for the isotope's tabulated quadrupole moment Q (Stone, IAEA, INDC(NDS)-0833, 2021). A site's number counts its element's sites in the structure's order."], "caution": "Some of these results are doubtful; see the notes after them.", "structure": {"cell": {"a": 28.851, "b": 4.442, "c": 2.849, "beta": 94.31}, "sites": [["Ti", "4i", 0.0911, 0, 0.6834], ["Ti", "4i", 0.2724, 0, 0.2254], ["Nb", "2a", 0, 0, 0], ["Nb", "4i", 0.3627, 0, 0.8837], ["Mo", "4i", 0.1821, 0, 0.4326], ["Mo", "4i", 0.4545, 0, 0.6457]], "relaxed_in": "r²SCAN", "starting_structure": "a calculated one from the Alexandria database"}, "values": {"sites": {"Ti1": {"Vzz_1e21_V_per_m2": 0.68, "asymmetry": 0.29, "isotope": "49Ti", "quadrupole_coupling_size_MHz": 4.07, "highest_NQR_line_MHz": 0.865}, "Ti2": {"Vzz_1e21_V_per_m2": -0.74, "asymmetry": 0.62, "isotope": "49Ti", "quadrupole_coupling_size_MHz": 4.41, "highest_NQR_line_MHz": 0.906}, "Nb1": {"Vzz_1e21_V_per_m2": -2.94, "asymmetry": 0.7, "Vzz_axis": "along b", "isotope": "93Nb", "quadrupole_coupling_size_MHz": 22.7, "highest_NQR_line_MHz": 3.63}, "Nb2": {"Vzz_1e21_V_per_m2": -1.8, "asymmetry": 0.7, "Vzz_axis": "at 87° to its shortest bond (to Mo)", "isotope": "93Nb", "quadrupole_coupling_size_MHz": 13.9, "highest_NQR_line_MHz": 2.22}, "Mo1": {"Vzz_1e21_V_per_m2": -3.15, "asymmetry": 0.01, "isotope": "95Mo", "quadrupole_coupling_size_MHz": 1.68, "highest_NQR_line_MHz": 0.502}, "Mo2": {"Vzz_1e21_V_per_m2": 4.13, "asymmetry": 0.5, "isotope": "95Mo", "quadrupole_coupling_size_MHz": 2.2, "highest_NQR_line_MHz": 0.631}}}, "ground_state": {"method": "r²SCAN", "program": "dft", "energy_above_hull_meV_per_atom": 34, "magnetic_order": "none"}, "notes_on_the_results": {"notes": ["At Nb2, a coarser mesh of k-points changes the gradient by 6%.", "By Löwdin's projections, Nb1's d orbitals hold 4.38 electrons, and dxy + dx²−y² − (dxz + dyz)/2 − dz² is 0.00, with z along the axis of Vzz; Nb2's d orbitals hold 4.44 electrons, and dxy + dx²−y² − (dxz + dyz)/2 − dz² is +0.02, with z along the axis of Vzz. These counts move charge from anions to cations, so they compare only between sites with like neighbours, and to about 0.03 electron. A positive imbalance makes Vzz more positive, but uneven p orbitals, which aren't counted, often outweigh it.", "At Ti1, Ti2, Mo1 and Mo2, a coarser mesh of k-points may change the gradient by up to a quarter, or by 0.04 × 10²¹ V/m² where it is small."]}, "run_times": {"this_property": ["r²SCAN single point with electric field gradients, 2 runs (11 atoms): 13 s (504 k-points) and 23 s (1,080 k-points) on 16 vCPUs (AMD EPYC).", "r²SCAN single point (11 atoms, 504 k-points): 23 s on 16 vCPUs (AMD EPYC).", "Together these used 16 vCPU-minutes."]}}